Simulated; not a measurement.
{"material": "amorphous Hf₇₀Al₂₃Ta₇ oxide", "nominal_atomic_percent": {"Al": 7.88, "Hf": 23.97, "O": 65.75, "Ta": 2.4}, "how_its_cells_were_made": "The learned potential PET-MAD-S 1.6 cooled 6 melts of about 98 atoms (starting temperature 4200 to 4400 K) at 93 to 97 K/ps, with its pressure corrected to DFT's, to 45% of their starting temperature, and then to 300 K in a few ps. VASP, in r²SCAN+rVV10 without spin, then relaxed each glass's atoms and volume at 0 K. Springs kept the hot anions from pairing. So fast a quench leaves more disorder than a real glass has, and the composition may really crystallise or unmix.", "cell": "Number 1 of 6. One cell's values scatter about the glass's.", "atoms_in_the_cell": {"Al": 8, "Hf": 24, "O": 65, "Ta": 2}, "structure": {"method": "A learned potential's quench, last relaxed in r²SCAN+rVV10 by our DFT code.", "cubic_cell_side_angstrom": 10.483, "positions_angstrom": {"Al": [[1.08, 2.41, 0.64], [4.93, 6.87, 10.46], [1.02, 3.55, 8.27], [10.42, 9.22, 8.46], [5.96, 0.82, 3.6], [5.3, 0.92, 9.84], [9.06, 1.12, 4.71], [5.96, 6.14, 7.97]], "Hf": [[1.85, 7.71, 0.4], [6.15, 5.96, 2.61], [4.1, 2.08, 1.86], [7.62, 4.44, 5.99], [9.85, 6.05, 3.67], [1.64, 1.04, 6.04], [4.46, 3.81, 9.52], [6.86, 9.07, 8.57], [8.67, 0.7, 0.16], [2.72, 6.83, 4.26], [8.95, 1.77, 7.61], [9.14, 7.41, 0.41], [9.39, 6.25, 7.7], [5.39, 1.03, 6.81], [0.94, 0.06, 2.7], [1.17, 3.28, 3.59], [7.98, 3.96, 9.96], [3.21, 9.16, 7.76], [2.54, 4.98, 1.48], [7.76, 3.22, 2.73], [4.3, 9.26, 1.89], [2.55, 5.98, 7.82], [7.85, 8.8, 2.97], [5.26, 8.44, 5.24]], "O": [[0.21, 8.55, 10.1], [5.26, 2.53, 5.5], [3.87, 8.45, 3.82], [7.2, 4.67, 1.36], [8.58, 9.26, 1.13], [7.8, 1.24, 3.51], [6.39, 7.27, 9.52], [1.41, 9.94, 4.74], [8.21, 6.87, 2.29], [4.91, 2.1, 8.43], [3.79, 8.26, 0.01], [6.78, 10.38, 10.14], [5.49, 4.88, 6.41], [0.16, 6.89, 1.61], [9.37, 5.5, 5.63], [0.67, 5.24, 7.8], [9.57, 4.01, 3.44], [8.7, 3.93, 7.81], [4.13, 0.39, 0.59], [9.63, 0.12, 6.12], [8.86, 7.87, 4.62], [6.25, 9.88, 2.51], [5.72, 7.98, 7.16], [2.89, 3.06, 0.35], [7.51, 6.16, 7.14], [10.42, 8.02, 7.0], [3.53, 0.26, 6.4], [0.23, 1.66, 4.33], [9.05, 5.73, 9.72], [2.78, 3.91, 8.26], [7.11, 4.73, 4.04], [0.86, 3.84, 1.65], [8.27, 2.42, 5.76], [9.58, 9.94, 3.58], [5.46, 2.5, 0.29], [0.81, 7.49, 4.41], [4.59, 5.24, 0.81], [0.24, 2.89, 9.66], [6.47, 7.54, 4.04], [5.81, 2.51, 2.89], [9.56, 0.23, 8.9], [8.72, 8.18, 8.71], [7.21, 0.31, 7.39], [5.98, 10.28, 5.12], [2.88, 5.31, 5.85], [6.33, 4.58, 9.05], [1.97, 1.72, 2.35], [4.34, 6.01, 8.78], [4.19, 0.55, 3.17], [3.29, 7.78, 6.25], [4.88, 10.07, 8.52], [4.55, 5.66, 3.96], [2.09, 7.76, 8.65], [2.08, 5.79, 10.22], [7.86, 2.06, 9.25], [1.42, 10.12, 7.71], [0.08, 0.87, 1.03], [0.49, 2.3, 7.13], [5.59, 7.56, 1.56], [1.35, 5.29, 3.67], [3.35, 3.7, 3.1], [2.78, 6.84, 2.17], [8.52, 2.53, 1.04], [2.12, 9.31, 1.79], [2.53, 2.76, 5.26]], "Ta": [[10.29, 8.88, 5.28], [4.14, 4.07, 5.09]]}}, "density": {"method": "The volume that VASP's r²SCAN+rVV10 gave after the learned potential's quench.", "known_error": "It was 4% from the measured density (root mean square) in 45 oxide glasses and dense films.", "g_per_cm3": 8.51}, "thermal_conductivity": {"method": "Calculated by the harmonic theory of Allen and Feldman, in r²SCAN+rVV10 without spin, by our plane-wave PAW DFT code. That relaxed the cell's atoms again at its volume, to 0.003 eV/Å, and found its force constants by perturbation theory, at 500 eV and Γ. They were interpolated to 4×4×4 wavevectors, with the long-ranged forces of the Born charges. A mode's diffusivity sums its couplings to the others by the heat flux, and we gave that sum's delta function a Gaussian's standard deviation of 1.3 meV, which is four spacings of the lower half of the modes. The modes have Bose–Einstein statistics, and the structure is frozen at every temperature. Anharmonicity, the long free paths of sound waves, any electrons' heat and a film's interfaces are left out.", "known_error": "It usually reads low, and it failed its check on films. For about 55 bulk oxide glasses at room temperature, it gave a median 0.8 of the measured value, and 0.65 to 1.1 for eight in ten. About a quarter of those were measured as diffusivities, which we multiplied by our own heat capacities. For 19 oxide and nitride films the median was 0.8 too, but that range was 0.5 to 1.6, and it predicted the changes between one laboratory's films no better than assuming none. In–Zn and In–Ga–Zn oxides read 0.45 to 0.75, and no oxide of Hf or Zr could be checked. Other temperatures are nearly unchecked, and the cold values can be much lower still, as Si₃N₄'s was at 100 K.", "at_300_k_w_per_m_k": 0.872, "along_x_y_and_z_at_300_k_w_per_m_k": [0.849, 0.9, 0.867], "by_temperature_w_per_m_k": {"100 K": 0.402, "150 K": 0.569, "200 K": 0.701, "250 K": 0.8, "300 K": 0.872, "400 K": 0.964, "500 K": 1.02, "600 K": 1.05}}, "dielectric_response": {"method": "Perturbation theory in r²SCAN+rVV10 by our DFT code, on a shifted 2×2×2 mesh, with the ions' part from the harmonic modes at Γ. One soft mode can dominate that part in a cell.", "known_error": "These weren't themselves checked against measurements. In 356 oxide cells both constants were a median 2% above those of a method in VASP, whose static constant erred by about 25% against measured oxides. That one was 1.6 to 1.8 times too high for five of nine films with much La or Zr, and only 0.4 to 0.6 of the four highest measured constants, those of Nb₂O₅, SrTa₂O₆, LaLuO₃ and a bismuth borate.", "electronic_dielectric_constant": 4.21, "static_dielectric_constant": 18.3, "mean_born_charges_e": {"Al": 3.05, "Hf": 4.95, "O": -2.39, "Ta": 6.0}}, "run_times": ["r²SCAN+rVV10 relaxation, perturbation theory with a field and Allen–Feldman sums in our DFT code (99 atoms): 773 s on 16 vCPUs (AMD EPYC)."]}